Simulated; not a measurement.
{"formula": "BaMg4In", "space_group": "Cmcm", "property": "electric field gradients and quadrupole couplings", "method": {"name": "r²SCAN", "program": "dft", "known_error": "In our tests on 74 crystals, 83 quadrupole couplings of various elements lay typically 10% from the measured ones, and within 25% four times in five, though small ones can be far off."}, "notes": ["The gradients are for atoms at rest. Vzz is the tensor's principal value of largest size. A coupling is the size of eQVzz/h, for the isotope's tabulated quadrupole moment Q (Stone, IAEA, INDC(NDS)-0833, 2021). A site's number counts its element's sites in the structure's order.", "Spin–orbit coupling is left out, which can move the gradients at and beside In. In our tests it moved some heavy elements' by next to nothing, and Bi's in Bi₂Se₃ by over half."], "caution": "Some of these results are doubtful; see the notes after them.", "values": {"sites": {"Ba": {"Vzz_1e21_V_per_m2": 5.64, "asymmetry": 0.59, "isotope": "137Ba", "quadrupole_coupling_size_MHz": 32.2, "highest_NQR_line_MHz": 17.0}, "Mg1": {"Vzz_1e21_V_per_m2": -1.03, "asymmetry": 0.59, "isotope": "25Mg", "quadrupole_coupling_size_MHz": 4.96, "highest_NQR_line_MHz": 1.41}, "Mg2": {"Vzz_1e21_V_per_m2": -0.8, "asymmetry": 0.12, "isotope": "25Mg", "quadrupole_coupling_size_MHz": 3.84, "highest_NQR_line_MHz": 1.15}, "Mg3": {"Vzz_1e21_V_per_m2": -0.35, "asymmetry": 0.99, "isotope": "25Mg", "quadrupole_coupling_size_MHz": 1.67, "highest_NQR_line_MHz": 0.443}, "In": {"Vzz_1e21_V_per_m2": 3.46, "asymmetry": 0.35, "Vzz_axis": "along c", "isotope": "115In", "quadrupole_coupling_size_MHz": 64.7, "highest_NQR_line_MHz": 10.7}}}, "structure": {"cell": {"a": 4.852, "b": 18.396, "c": 7.806}, "sites": [["Ba", "4c", 0, 0.3736, 0.25], ["Mg", "4a", 0, 0, 0], ["Mg", "4c", 0, 0.5736, 0.25], ["Mg", "8f", 0, 0.1779, 0.062], ["In", "4c", 0, 0.7305, 0.25]], "relaxed_in": "r²SCAN", "starting_structure": "a calculated one from the Alexandria database"}, "ground_state": {"method": "r²SCAN", "program": "dft", "energy_above_hull_meV_per_atom": 79, "magnetic_order": "none"}, "notes_on_the_results": {"notes": ["At In, a coarser mesh of k-points changes the gradient by 5%.", "By Löwdin's projections, In's p orbital along the axis of Vzz holds 1.18 electrons, and the two across it 1.20 each on average. These counts move charge from anions to cations, so they compare only between sites with like neighbours, and to about 0.03 electron. In our tests an imbalance of under 0.2 electron followed the gradient poorly.", "At Ba, Mg1, Mg2 and Mg3, a coarser mesh of k-points may change the gradient by up to a quarter, or by 0.04 × 10²¹ V/m² where it is small.", "Where the asymmetry is near 1, Vzz's sign and axis say little."]}, "run_times": {"this_property": ["r²SCAN single point with electric field gradients, 2 runs (12 atoms): 11 s (320 k-points) and 17 s (600 k-points) on 16 vCPUs (AMD EPYC).", "r²SCAN single point (12 atoms, 320 k-points): 14 s on 16 vCPUs (AMD EPYC).", "Together these used 11 vCPU-minutes."]}}